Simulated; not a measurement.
{"formula": "C7H3N2NaO6", "space_group": "P3_121", "property": "piezoelectric response", "method": {"name": "r²SCAN+rVV10, from the Berry phases and stresses of strained cells, the Born charges and the vibrations at Γ, at 0 K, with the response to a field in r²SCAN", "program": "dft", "known_error": "In our tests of r²SCAN on three crystals like wurtzite, d₃₃ was 2 to 20% from the measured one, and a soft crystal's coefficients, or those whose electrons' and atoms' parts largely cancel, can be much further off."}, "notes": ["The H nuclei's zero-point motion is left out, and can change the response greatly where a hydrogen bond is short or a group of atoms turns easily.", "The coefficients are the independent ones of one domain, in Voigt's notation, with x along a and y in the plane of a and b. e is for a held strain, and d for a free crystal. Both change sign in the inverted crystal.", "The remaining notes are on the crystal's structure and ground state.", "The gap in r²SCAN+rVV10 is typically 20 to 30% too narrow, by our tests."], "caution": "Some of these results are doubtful; see the notes after them.", "values": {"largest_longitudinal_e_C_per_m2": 0.02, "largest_longitudinal_d_pC_per_N": 1.1, "largest_shear_d_pC_per_N": null, "size_of_hydrostatic_d_pC_per_N": 0.0, "largest_longitudinal_g_mV_m_per_N": 31.6, "largest_thickness_coupling_k2_percent": 0.0, "largest_shear_thickness_coupling_k2_percent": 0.3, "largest_clamped_film_e31f_C_per_m2": 0.06, "largest_harvesting_figure_GPa": 0.09, "e_C_per_m2": {"e11": 0.02, "e14": 0.04}, "d_pC_per_N": null, "elastic_constants_GPa": {"C11": 51.4, "C12": 18.9, "C13": 13.7, "C33": 31.3, "C44": 12.7, "C14": -5.1}}, "structure": {"cell": {"a": 10.642, "c": 6.269}, "sites": [["Na", "3a", 0.1285, 0, "1/3"], ["C", "3b", 0.2, 0, "5/6"], ["C", "3b", 0.3421, 0, "5/6"], ["C", "3b", 0.6066, 0, "5/6"], ["C", "6c", 0.0723, 0.574, 0.3212], ["C", "6c", 0.0732, 0.4443, 0.325], ["O", "6c", 0.0667, 0.1801, 0.316], ["O", "6c", 0.1664, 0.8034, 0.4636], ["O", "6c", 0.1914, 0.6442, 0.6445], ["N", "6c", 0.1491, 0.6813, 0.4882], ["H", "3b", 0.708, 0, "5/6"], ["H", "6c", 0.1307, 0.4228, 0.4488]], "relaxed_in": "r²SCAN+rVV10", "starting_structure": "a measured one from the Crystallography Open Database"}, "ground_state": {"method": "r²SCAN+rVV10", "program": "dft", "energy_above_hull_meV_per_atom": 509, "magnetic_order": "none"}, "notes_on_the_results": {"notes": ["Strain coefficients, for a free crystal, as calculated but too unsure to count: d₁₁ = 1.1 and d₁₄ = 4.2 pC/N.", "The longitudinal e is largest in size along a, at +0.02 C/m². Of that, −0.12 comes from the electrons with the atoms held, and +0.14 from the atoms' shifts.", "A plate's most nearly longitudinal thickness vibration has a coupling k² of under 0.1%, however the plate is cut. A shear thickness vibration's k² is up to 0.3%, with the normal along (x, y, z) = (0.00, 0.76, 0.65). Its motion is along (x, y, z) = (1.00, 0.00, 0.00), with an e of 0.03 C/m² in size and a stiffness at zero field of 9.7 GPa. The static permittivity along that normal is 3.9.", "In a film that its substrate holds in the plane, the transverse coefficient e₃₁,f, which is the charge on its faces for a stretch in the plane, is up to 0.06 C/m² in size, with the film's normal along a. With that normal, e₃₁,f is −0.06 C/m² for a stretch along (x, y, z) = (0.00, 0.77, −0.64), against +0.03 for one across that. Of the −0.06, +0.08 comes from the electrons with the atoms held, and −0.14 from the atoms' shifts. The harvesting figure e₃₁,f²/ε is up to 0.09 GPa, with the normal along a, where the film's relative permittivity is 4.0.", "The strain coefficients d are too unsure to count one by one, since together they would change by more than a quarter with C₁₁, C₂₂, … C₆₆ each 1 GPa stiffer and the vibrations stiffer by their likely error. Most of that change comes from the vibrations, the lowest of which is at 45 cm⁻¹. So stiffened, the largest shear coefficient would be 3.0 pC/N. The largest longitudinal d is less sensitive, and is 1.1 pC/N in size, with the field along a. A plate's largest voltage coefficient g is less sensitive, and is 31.6 mV m/N in size, with the field along a. The crystal isn't polar, so an equal pressure on all sides gives no polarisation.", "No total e here reaches 0.1 C/m², and two programs' values can differ by 0.02 C/m², so e and the figures that follow from it are rough.", "Those oversensitive figures came out as follows: the largest shear coefficient 4.5 pC/N."]}, "run_times": {"this_property": ["r²SCAN+rVV10 finite-difference Γ-point phonons with their ground state (57 atoms, 36 k-points): 21 min on 16 vCPUs (Intel Xeon).", "r²SCAN DFPT permittivity and Born charges with their ground state (57 atoms, 36 k-points, further k-points of its own for the field's response): 30 s on 16 vCPUs (Intel Xeon).", "r²SCAN+rVV10 single point with Berry-phase polarisation, 5 runs (57 atoms, 36 k-points): 16 to 25 s each on 16 vCPUs (Intel Xeon), summing to 1.8 min.", "Together these used 6.1 vCPU-hours."]}}